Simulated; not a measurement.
{"formula": "LiCe5Te8", "space_group": "C2", "property": "relaxed structure and formation energy", "method": {"name": "r²SCAN+rVV10", "program": "dft", "known_error": "On compounds with a large volume per atom in our tests, it missed measured formation enthalpies by 0.06 eV per atom and volumes by 1.7% on average. Its competing phases and elements may have used any of our builds. Put on one zero, their energies agreed within 0.13 meV per atom in nine of ten, but about one magnetic run in fifty ended in another state."}, "notes": ["A learned potential took the relaxation's first steps, and DFT finished it. No distortion of lower symmetry was looked for, except any that an order of spins or orbitals brings, so the crystal may be unstable against one.", "The values with spin–orbit coupling rest on a further run, with no atom moved and the spins started along c. All the others leave it out.", "The hull is built from a list of measured and predicted phases of these elements, in the same method. Most of those were relaxed by a learned potential and then loosely by DFT, which in a few left the potential's cell as it was.", "A label such as Ce1 counts that element's sites, in the structure's order.", "The formation energy is relative to bcc Li, fcc Ce and trigonal Te.", "Our list of phases has no other structure of this formula, so none was compared.", "r²SCAN leaves the 4f electron of trivalent Ce at the Fermi level, which can make an insulator a metal. A partly filled 4f shell has several states in r²SCAN, and a calculation can end in one that is up to 0.1 eV per atom above the lowest.", "r²SCAN+rVV10 can choose the wrong magnetic order, or give one to a crystal that really has none.", "The moment on Ce is the spin alone, without the orbital moment, which opposes the spin and is usually larger."], "caution": "Some of these results are doubtful; see the notes after them.", "structure": {"cell": {"a": 13.422, "b": 9.674, "c": 9.497, "beta": 134.95}, "sites": [["Li", "2a", 0, 0, 0], ["Ce", "2b", 0, 0.7949, 0.5], ["Ce", "4c", 0.1244, 0.4133, 0.8722], ["Ce", "4c", 0.2449, 0.1727, 0.6185], ["Te", "4c", 0.0725, 0.089, 0.7561], ["Te", "4c", 0.0752, 0.7331, 0.8963], ["Te", "4c", 0.1793, 0.3553, 0.2557], ["Te", "4c", 0.1835, 0.4978, 0.613]], "relaxed_in": "r²SCAN+rVV10", "before_relaxation": {"source": "a calculated one from the Alexandria database", "space_group": "I-4", "cell": {"a": 9.424, "c": 9.637}, "sites": [["Li", "2a", 0, 0, 0], ["Ce", "2c", 0, 0.5, 0.25], ["Ce", "8g", 0.1247, 0.253, 0.6301], ["Te", "8g", 0.0726, 0.3179, 0.9569], ["Te", "8g", 0.0781, 0.1778, 0.3096]]}}, "values": {"formation_energy_eV_per_atom": -1.671, "energy_above_hull_meV_per_atom": 9, "cohesive_energy_eV_per_atom": 4.77, "band_gap_eV": 0.87, "gap_is_direct": false, "least_direct_gap_eV": 0.89, "density_g_per_cm3": 6.58, "volume_Å3_per_atom": 31.17, "magnetic_order": "ferrimagnetic", "kind_of_order_is_decided_in_this_method": true, "net_moment_μB_per_formula_unit": 1.0, "formation_energy_with_spin_orbit_eV_per_atom": -1.661, "band_gap_with_spin_orbit_eV": 0.83, "dimensions_of_bonding": 3, "is_polar": true, "nearest_neighbours_Å": {"Li–Te": 3.08, "Ce–Te": 3.17}, "neighbours": {"Li": "6 Te (2 at 3.08, 2 at 3.17 and 2 at 3.20 Å)", "Ce1, Ce2 and Ce3": "8 Te at 3.17 to 3.47 Å", "Te1 and Te4": "5 Ce at 3.17 to 3.47 Å and 1 Li at 3.08 to 3.20 Å", "Te2": "1 Li at 3.17 Å and 5 Ce at 3.19 to 3.42 Å", "Te3": "5 Ce at 3.18 to 3.39 Å"}, "lowest_mixture_of_other_formulas": [{"formula": "Ce2Te3", "space_group": "Pnma", "share_of_atoms": 0.893, "formation_energy_eV_per_atom": -1.74, "structure_is_from": "the Materials Project"}, {"formula": "Li2Te", "space_group": "Fm-3m", "share_of_atoms": 0.107, "formation_energy_eV_per_atom": -1.178, "structure_is_from": "the Materials Project"}], "energy_above_that_mixture_meV_per_atom": 9}, "notes_on_the_results": {"notes": ["The crystal's relaxation began in space group I-4 with 14 atoms in the primitive cell, and didn't keep that symmetry.", "Through its 6 Te, Li shares faces with 4 Ce, edges with 4 Ce, and corners with 10 Ce. Through its 8 Te, Ce1 shares faces with 8 Ce, edges with 2 Li, and corners with 2 Li and 8 Ce. Through its 8 Te, Ce2 shares faces with 1 Li and 6 Ce, edges with 4 Ce, and corners with 3 Li and 6 Ce. Through its 8 Te, Ce3 shares faces with 1 Li and 6 Ce, edges with 1 Li and 4 Ce, and corners with 1 Li and 6 Ce.", "The starting structure's symmetry leaves electrons in a partly filled degenerate level, so strains that split it were tried too, and led to this state.", "Spin–orbit coupling, which the search of orders leaves out, splits an f shell's levels by itself, so the real crystal may gain nothing by distorting.", "The band gap is indirect, from Γ to the zone-boundary point k = (0.5, 0.5, 0). Both edges of the gap belong to the majority spin. The least direct gap within one spin lies at Γ. Here k is in the reciprocal axes of the conventional cell.", "Beside the open 4f shell of trivalent Ce, the gap in r²SCAN+rVV10 usually opens at the 4f levels, and one of this size was typically a third of HSE06's in our tests."]}, "run_times": {"relaxation_and_ground_state": ["The learned potential PET-MAD, first guess at the structure, which DFT may not use (14 atoms): 12 s on 4 vCPUs (AMD EPYC).", "r²SCAN+rVV10 single point, 4 runs (14 atoms, 3×3×3 k-mesh, spin-polarised): from 14 min to 29 min (both of those: light settings) on 4 vCPUs (Intel Xeon), summing to 95 min.", "r²SCAN+rVV10 single point, 12 runs (spin-polarised): from 2.0 min (14 atoms, 72 k-points, light settings) to 28 min (14 atoms, 6×6×6 k-mesh) on 16 vCPUs, summing to 2.4 h.", "r²SCAN+rVV10 relaxation, with its SCF unconverged, 2 runs (14 atoms, spin-polarised): 1.9 min (96 k-points) and 2.6 min (45 k-points) on 16 vCPUs (AMD EPYC).", "r²SCAN+rVV10 relaxation, 2 runs (14 atoms, spin-polarised): 29 min (96 k-points, 6 steps) and 99 min (45 k-points, 15 steps) on 16 vCPUs (Intel Xeon).", "r²SCAN+rVV10 single point (14 atoms, 72 k-points, light settings): 40 s on 4 vCPUs (Intel Xeon).", "r²SCAN+rVV10 single point, 16 runs (spin-polarised): from 14 s (14 atoms, 3×3×3 k-mesh) to 2.5 min (14 atoms, 128 k-points) on 16 vCPUs, summing to 16 min.", "r²SCAN+rVV10 relaxation, 3 runs (14 atoms, spin-polarised): from 2.0 min (96 k-points, 2 steps) to 4.0 min (45 k-points, 8 steps) on 16 vCPUs (Intel Xeon), summing to 8.3 min.", "r²SCAN+rVV10 single point with band energies, 3 runs (14 atoms, spin-polarised): from 24 s (3×3×3 k-mesh, bands at 14 k-points) to 99 s (96 k-points, bands at 197 k-points) on 16 vCPUs, summing to 3.5 min.", "r²SCAN+rVV10+SOC single point with band energies (14 atoms, 3×3×3 k-mesh, bands at 14 k-points): 4.9 min on 16 vCPUs (Intel Xeon).", "Together these used 89 vCPU-hours."]}}